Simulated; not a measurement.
{"formula": "CuCoAs2O7", "space_group": "P1", "property": "magnetic ordering temperature, exchange couplings and magnons", "method": {"name": "r²SCAN+U (U = 2.3 eV on Co) fit to collinear orders' energies, with a classical Monte Carlo", "program": "The DFT code and UppASD 6.0.2", "known_error": "On oxides and fluorides with a U it was mostly too low, and came within a quarter of the measured ordering temperature for 7 of 9 in our first test but only 1 of 11 in a second, where it gave 0.1 to 2 times the measured one, and it was far too high for a ferromagnetic iodide."}, "notes": ["The couplings are from the energies of collinear orders, with the relaxed crystal held. 27 runs were made, in cells of up to 22 atoms. The k-meshes have 36 to 96 points.", "The magnons are from linear spin-wave theory without anisotropy.", "This fit gave KCuF₃ five times its measured temperature, so with spins on Cu its temperatures may be far too high.", "The Curie–Weiss temperature is much rougher than an ordering temperature, and can have the wrong sign where couplings compete.", "A coupling's neighbours are the number of such pairs that an atom of its first site has, on average.", "With a U the couplings and magnons may still be too strong. Classical spins order too low, which can hide that in the temperature.", "The remaining notes are on the crystal's structure and ground state.", "r²SCAN binds monovalent Cu in oxides too weakly against divalent Cu and the metal, by about 0.1 eV for each Cu atom in our test against measurement. So it makes Cu₂O unstable against CuO and Cu, though the real one is stable.", "r²SCAN+U can choose the wrong magnetic order, or give one to a crystal that really has none."], "caution": "Some of these results are doubtful; see the notes after them.", "values": {"neel_temperature_K": 46, "mean_field_temperature_K": 74, "curie_weiss_temperature_K": -54, "model_keeps_the_order": true, "magnon_bandwidth_meV": 46, "fastest_magnon_speed_km_per_s": 6.0, "slowest_magnon_speed_km_per_s": 2.8, "mean_spins_with_what_they_induce_μB": {"Cu": 1.0, "Co": 3.0}, "chief_couplings": [{"pair": "Cu–Co", "distance_Å": 3.25, "neighbours": 1, "spins": "opposed", "J_meV": -6.99}, {"pair": "Cu–Co", "distance_Å": 3.27, "neighbours": 1, "spins": "opposed", "J_meV": -4.87}, {"pair": "Cu–Co", "distance_Å": 3.8, "neighbours": 1, "spins": "opposed", "J_meV": -2.06}, {"pair": "Cu–Co", "distance_Å": 5.03, "neighbours": 1, "spins": "parallel", "J_meV": 0.26}, {"pair": "Cu–Co", "distance_Å": 5.26, "neighbours": 1, "spins": "opposed", "J_meV": -2.09}, {"pair": "Cu–Co", "distance_Å": 5.34, "neighbours": 1, "spins": "parallel", "J_meV": -0.09}, {"pair": "Cu–Co", "distance_Å": 5.39, "neighbours": 1, "spins": "parallel", "J_meV": -0.62}, {"pair": "Cu–Cu", "distance_Å": 4.81, "neighbours": 2, "spins": "opposed", "J_meV": 0.12}, {"pair": "Cu–Cu", "distance_Å": 5.41, "neighbours": 2, "spins": "parallel", "J_meV": -1.67}, {"pair": "Cu–Cu", "distance_Å": 5.41, "neighbours": 2, "spins": "parallel", "J_meV": 1.3}, {"pair": "Cu–Cu", "distance_Å": 6.69, "neighbours": 2, "spins": "opposed", "J_meV": -1.16}, {"pair": "Co–Co", "distance_Å": 5.41, "neighbours": 2, "spins": "parallel", "J_meV": 1.47}, {"pair": "Co–Co", "distance_Å": 5.41, "neighbours": 2, "spins": "parallel", "J_meV": -1.18}, {"pair": "Co–Co", "distance_Å": 6.52, "neighbours": 2, "spins": "opposed", "J_meV": -2.36}]}, "structure": {"cell": {"a": 4.807, "b": 5.418, "c": 5.405, "alpha": 103.19, "beta": 98.29, "gamma": 100.97}, "sites": [["Cu", "1a", 0, 0, 0], ["Co", "1a", 0.0714, 0.59, 0.3518], ["As", "1a", 0.4813, 0.4736, 0.8858], ["As", "1a", 0.6785, 0.0249, 0.4668], ["O", "1a", 0.259, 0.3424, 0.0609], ["O", "1a", 0.3346, 0.6129, 0.6798], ["O", "1a", 0.3526, 0.8834, 0.2835], ["O", "1a", 0.6282, 0.2144, 0.7563], ["O", "1a", 0.7917, 0.6816, 0.0722], ["O", "1a", 0.8652, 0.2112, 0.308], ["O", "1a", 0.8962, 0.861, 0.6084]], "relaxed_in": "r²SCAN+U (U = 2.3 eV on Co)", "starting_structure": "a calculated one from the Open Quantum Materials Database"}, "ground_state": {"method": "r²SCAN+U", "program": "dft", "energy_above_hull_meV_per_atom": 34, "magnetic_order": "antiferromagnetic"}, "notes_on_the_results": {"notes": ["Some of its fitted couplings may be false, so none of these values can be relied on.", "They are fitted to E = −Σ J e·e over pairs of unit vectors, so a positive J favours parallel spins. There are 16 couplings, out to 6.7 Å, which take in those of longer bonds. Of the couplings, 2 are too small to tell from none, and taken as none. The fit has no separate term for 2 bonds within that reach. The fit misses the energies by 0.06 meV per spin, where those energies span 19 meV per spin.", "All of one atom's couplings add up to: Cu +16.9, Co +20.9 meV. In such a sum each counts as positive where it favours this order. In the model, parallel spins lie 19 meV per spin above this order, with the structure held.", "In the model this order is stable against every small turn, so no spiral, canting or other order lies lower.", "The fit has strong couplings of opposite signs at about 5.4 Å. They may stand in for a longer bond that it lacks, in which case its ordering temperature and magnons may be far off.", "With the same couplings, quantum spins that all had one S would have mean-field and Curie–Weiss temperatures (S + 1)/S times as large as these classical ones. But the model's moments differ in size, and if the real spins do too, no such factor holds.", "The remaining notes are on the crystal's structure and ground state.", "The crystal's relaxation moved far from the starting structure.", "The crystal has moments on Cu, which has no U, and in our tests on such compounds the gap in r²SCAN+U was typically a third of HSE06's."]}, "run_times": {"this_property": ["r²SCAN+U single point, 25 runs (22 atoms, spin-polarised): from 15 s (40 k-points) to 32 s (48 k-points) on 16 vCPUs (AMD EPYC), summing to 9.6 min.", "r²SCAN+U single point, 2 runs (11 atoms, 96 k-points, spin-polarised): 45 to 50 s each on 4 vCPUs (AMD EPYC).", "UppASD, classical Heisenberg Monte Carlo temperature scan with the model's ground state and spin waves (4 spins and 28 couplings per cell, supercells of some thousands of spins): 16 s on 16 vCPUs (Intel Xeon).", "Together these used 2.7 vCPU-hours."]}}